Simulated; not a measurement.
{"formula": "Ga2(SO4)(TeO3)(OH)2", "space_group": "P2_1/m", "property": "orbital make-up of the electronic states", "method": {"name": "r²SCAN+rVV10, with Löwdin's projections of the states", "program": "our DFT code", "known_error": "In our tests on 61 crystals, our DFT code and VASP agreed within 0.05 eV on a centre and 1 point on a share nine times in ten, but another choice of orbitals often changes a share by 10 to 60% of itself, and typically moves a centre by 0.1 eV, or by 0.3 for an early metal's d and 0.7 for a metal's p."}, "notes": ["Our DFT code projects the states on free atoms' orbitals, made orthogonal by Löwdin's method, and our own script averages over energy, so counts and shares are approximate.", "A shell's centre is the mean energy of the middle 80% of its filled states, over all its element's atoms, and its marks are the means around their 10% and 90% points. Its count includes its share of the bonds, so a formally empty shell has one too.", "What a shell has below the lowest energy that is counted, as in the 2s bands of N, O and F, is left out, so its count can be short.", "Energies are from the valence-band top, and states are counted down to −12 eV, or −17 for Ga 4s and Te 5s. A shell may have gaps between its marks, so its centre is a mean and needn't be a level. Weight in a distant band can pull a mark far out, and the centre too.", "The shares of the highest filled and the lowest empty state are means over any states that are degenerate with them. Those within 0.3 eV can differ, since a flatter band nearby can outweigh that state.", "The rest of the states lies in shells that aren't named, such as most elements' outer s, or in no orbital, as between the atoms.", "These states are calculated without spin–orbit coupling, which would split Te 5p.", "The remaining notes are on the crystal's structure and ground state.", "The gap in r²SCAN+rVV10 is typically 20 to 30% too narrow, by our tests."], "values": {"filled_shells": {"Ga 4s": {"electrons_per_atom": 0.5, "centre_eV": -6.52, "lower_mark_eV": -9.1, "upper_mark_eV": -3.4}, "Ga 4p": {"electrons_per_atom": 0.8, "centre_eV": -4.54, "lower_mark_eV": -7.9, "upper_mark_eV": -2.1}, "H 1s": {"electrons_per_atom": 0.3, "centre_eV": -5.87, "lower_mark_eV": -7.6, "upper_mark_eV": -3.2}, "Te 5s": {"electrons_per_atom": 1.5, "centre_eV": -7.96, "lower_mark_eV": -10.8, "upper_mark_eV": -0.6}, "Te 5p": {"electrons_per_atom": 1.8, "centre_eV": -4.23, "lower_mark_eV": -6.6, "upper_mark_eV": -1.1}, "S 3p": {"electrons_per_atom": 1.2, "centre_eV": -5.81, "lower_mark_eV": -7.4, "upper_mark_eV": -3.3}, "O 2p": {"electrons_per_atom": 4.9, "centre_eV": -2.78, "lower_mark_eV": -6.7, "upper_mark_eV": -0.4}}, "shares_within_0.3_eV_of_the_valence_band_top_percent": {"O 2p": 96, "Te 5s": 1, "Te 5p": 1, "the rest": 1}, "shares_within_0.3_eV_of_the_conduction_band_bottom_percent": {"Te 5p": 55, "O 2p": 17, "Ga 4s": 7, "Ga 4p": 3, "H 1s": 1, "the rest": 16}, "shares_of_the_highest_filled_state_percent": {"O 2p": 99, "the rest": 1}, "shares_of_the_lowest_empty_state_percent": {"Te 5p": 50, "O 2p": 13, "Ga 4s": 8, "Ga 4p": 5, "H 1s": 2, "Te 5s": 1, "the rest": 21}}, "structure": {"cell": {"a": 5.004, "b": 9.725, "c": 6.938, "beta": 93.86}, "sites": [["Ga", "4f", 0.2422, 0.0771, 0.4438], ["H", "4f", 0.167, -0.0378, 0.7772], ["Te", "2e", 0.8122, 0.25, 0.6955], ["S", "2e", 0.4624, 0.25, 0.0992], ["O", "2e", 0.0722, 0.25, 0.495], ["O", "2e", 0.3887, 0.25, 0.8906], ["O", "2e", 0.7522, 0.25, 0.1382], ["O", "4f", 0.0679, 0.0178, 0.6808], ["O", "4f", 0.3422, 0.1244, 0.1849], ["O", "4f", 0.4031, 0.6103, 0.433]], "relaxed_in": "r²SCAN+rVV10", "starting_structure": "a measured one from the Crystallography Open Database"}, "ground_state": {"method": "r²SCAN+rVV10", "program": "our DFT code", "energy_above_hull_meV_per_atom": 0, "magnetic_order": "none"}, "run_times": {"this_property": ["Our DFT code, r²SCAN+rVV10 single point with density of states (30 atoms, 60 k-points, 528-point k-mesh for the density of states): 59 s on 16 vCPUs (AMD EPYC)."]}}